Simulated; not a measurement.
{"material": "amorphous SiO₂/largely crystalline HfO₂ with an oxide layer of 75% Y and 25% Mo", "family": "dipole layers between amorphous silica and largely crystalline hafnia", "design": {"dopant": "Y", "codopant": "Mo", "share": 25}, "added_cations_1e14_per_cm2": {"Mo": 1.81, "Y": 5.44}, "method": "Learned potentials made this structure. NEP89 quenched the two films, and PET-MAD relaxed them, and then, with every mass set to 25 u, melted the middle of the stack at 5000 K, held it at 3200 K for 4.5 ps, cooled it to 1400 K in 9 ps and then to 100 K, and relaxed it. r²SCAN at 500 eV (PAW, Γ point, dipole correction) then relaxed it for up to 12 steps, towards 0.12 eV/Å. Atoms tagged 0 stayed where the potentials put them, and those tagged 2 moved as one body. The undoped stacks' and crystalline oxides' values were calculated beforehand in the DFT code, with the same PAW files. A threshold shift is the vacuum step of a blank, which is the same stack with a layer of HfO₂, less this stack's.", "check_against_measurements": "This method missed its check: for six elements, differences between mean shifts were 0.32 V off, where 0.25 was allowed and predicting no change gives 0.44. That supports a large change's direction, and not its size. The other quantities are unchecked. No measured shift was compared for Mo. Measured with Y alone, in other stacks: −0.14 V for 0.1 nm of its oxide, and −0.22 V for 0.7 nm (Zheng et al., IEEE Transactions on Electron Devices, 2022).", "limits": "There is no silicon channel, gate metal or fixed charge, and the layer was put at the interface by hand. The potentials have no explicit long-range electrostatics. PET-MAD's energies favour large dipoles more than r²SCAN's do, so it probably exaggerates differences between layers. The slab's free faces can set its gap. The melt's height is fixed by an assumed volume for each oxide, which the added thickness mostly repeats.", "note": "This is one small glass. Its step scatters from glass to glass by 0.6 to 1.2 V, depending on the layer, so only the mean of many is a prediction. A state's shares are as the DFT code divides it among the atoms, and another division would give other shares.", "zero_of_the_shifts": "The blank only adds HfO₂ to HfO₂, which should shift nothing, yet its vacuum step lies 0.26 ± 0.05 V from that of the stack with no layer, for an unknown cause. So the zero of these shifts is unsure by about that much, and those from the blank were mostly more negative than the measured ones.", "threshold_shift_of_all_cells_V": {"mean": -0.419, "standard_error": 0.08, "cells": 128, "mean_from_the_stack_with_no_layer": -0.154}, "r2SCAN": {"vacuum_step_hafnia_less_silica_eV": -2.219, "slab_gap_eV": 2.748, "highest_filled_state_shares": {"Si": 0.01, "O": 0.96, "Hf": 0.01, "Y": 0.02, "Mo": 0.0}, "lowest_empty_state_shares": {"Si": 0.0, "O": 0.39, "Hf": 0.04, "Y": 0.02, "Mo": 0.54}, "threshold_shift_V": 0.823, "largest_force_left_eV_per_angstrom": 0.11, "dopants": {"Mo": {"effective_coordination_number": 4.38, "oxygen_bond_angstrom": 1.813, "share_of_its_oxygens_on_Si": 0.1, "share_of_its_oxygens_on_Hf": 0.6}, "Y": {"effective_coordination_number": 4.84, "oxygen_bond_angstrom": 2.244, "share_of_its_oxygens_on_Si": 0.42, "share_of_its_oxygens_on_Hf": 0.58}}, "Si_O_Si_bridges": 41, "oxygens_on_one_Si": 14, "O_O_bonds": 0}, "structure_from_the_learned_potentials": {"cell_angstrom": [10.5, 10.5, 30.0], "elements": "Si O O Si O O O O O O O O O O Si O O O O Si O Si O Si O O O Si O O Si O Si Si O O O O O Si O O Si Si Si Si Si O O O O O O Si Si O O O Si Si Si Si O O O O O O Si Si O O O O Hf O O Hf Hf O O Hf O O O O O Hf Hf O O Hf Hf O O Hf O O O O O Hf O O O Hf Hf Hf O O Hf O O O Hf O O O O O O O O Hf O Hf Hf Hf Hf O O O O O O O O Hf Hf Hf Hf O O O Y O Y Y O Y O O Mo Y O O O O O Mo O O O O O Y O", "tags": "10011111001101001000000010101101100110010001010000011001001111001111100122122122222111111222112121112121222112121222112211221121211122121222111111111111111111111111111", "positions_angstrom": [[5.602, 5.231, 10.074], [6.033, 1.217, 6.521], [3.886, 8.082, 8.837], [3.28, 5.023, 11.995], [0.894, 1.77, 12.074], [10.309, 7.181, 11.925], [9.99, 0.507, 10.219], [6.41, 6.381, 10.844], [4.447, 2.524, 8.247], [1.002, 2.716, 5.484], [2.886, 3.486, 12.315], [7.229, 1.569, 10.88], [8.086, 0.843, 8.206], [1.436, 7.689, 9.938], [3.244, 1.565, 8.777], [6.092, 9.52, 8.053], [1.876, 5.762, 11.708], [9.304, 9.105, 8.255], [6.905, 5.936, 6.249], [1.547, 9.244, 6.088], [5.449, 5.414, 8.5], [9.769, 4.477, 8.716], [0.288, 3.91, 7.616], [2.596, 6.413, 6.211], [7.523, 8.018, 13.907], [10.462, 9.365, 5.808], [7.868, 9.642, 10.405], [6.982, 0.121, 7.223], [4.095, 5.749, 13.174], [6.368, 3.822, 10.251], [2.14, 1.703, 6.099], [8.259, 3.84, 12.078], [7.72, 2.256, 16.749], [4.805, 9.402, 9.024], [7.857, 9.764, 6.155], [8.905, 3.35, 9.538], [9.043, 5.878, 14.376], [8.753, 5.523, 8.026], [1.642, 5.239, 5.613], [2.51, 1.997, 11.837], [5.622, 3.816, 6.348], [9.032, 7.354, 6.192], [8.516, 5.862, 6.462], [6.717, 0.031, 11.146], [4.952, 2.414, 6.697], [10.374, 0.529, 11.835], [9.152, 8.893, 6.62], [4.192, 6.049, 6.191], [2.104, 0.169, 5.547], [2.278, 7.878, 5.506], [9.487, 4.816, 5.601], [2.757, 1.926, 10.236], [0.696, 9.651, 12.136], [5.515, 5.344, 6.864], [2.284, 7.912, 8.588], [5.335, 9.863, 10.519], [2.138, 6.531, 7.766], [2.01, 1.713, 7.735], [8.86, 10.307, 9.28], [0.42, 8.311, 12.975], [0.781, 6.456, 10.789], [7.741, 3.129, 10.693], [3.814, 0.082, 8.615], [1.738, 9.137, 7.691], [0.031, 5.381, 9.861], [9.155, 0.603, 12.913], [4.088, 5.075, 10.603], [1.83, 7.907, 13.698], [2.488, 7.736, 15.176], [0.465, 4.179, 6.026], [3.65, 2.209, 5.749], [8.739, 3.549, 16.55], [7.27, 10.052, 24.45], [2.022, 3.041, 24.467], [7.413, 8.245, 20.374], [2.022, 10.045, 24.455], [4.466, 6.538, 24.516], [1.359, 6.841, 17.527], [5.894, 3.041, 22.976], [9.71, 3.045, 24.513], [7.27, 3.048, 24.443], [0.649, 10.046, 22.983], [9.711, 6.548, 24.507], [6.296, 4.835, 18.856], [6.49, 10.359, 12.754], [0.703, 10.062, 20.914], [6.206, 1.204, 19.005], [5.171, 3.018, 18.86], [7.569, 4.81, 20.406], [2.022, 6.548, 24.466], [4.466, 3.036, 24.511], [0.652, 3.047, 22.992], [4.885, 6.344, 19.076], [1.176, 3.062, 20.694], [10.035, 4.796, 22.698], [4.793, 10.263, 19.368], [2.058, 8.293, 22.503], [6.007, 8.26, 18.845], [6.14, 9.982, 20.916], [6.218, 3.033, 20.801], [7.306, 8.295, 22.498], [1.98, 4.876, 20.272], [10.033, 8.297, 22.692], [3.46, 3.501, 14.862], [2.061, 4.798, 22.51], [8.564, 8.296, 24.08], [3.314, 1.288, 24.089], [7.666, 1.337, 20.282], [7.274, 7.155, 16.318], [7.308, 4.803, 22.494], [1.922, 1.132, 20.305], [4.465, 10.038, 24.514], [8.497, 9.929, 19.812], [9.711, 10.046, 24.506], [8.561, 1.296, 24.077], [7.305, 1.296, 22.492], [3.275, 0.803, 15.507], [0.953, 6.49, 20.94], [10.034, 1.299, 22.693], [4.778, 1.289, 22.692], [3.882, 4.606, 19.716], [5.969, 6.576, 20.864], [4.784, 4.792, 22.701], [3.314, 8.288, 24.089], [7.831, 1.557, 15.244], [7.992, 10.064, 14.3], [8.562, 4.796, 24.081], [1.675, 8.325, 20.382], [5.896, 10.042, 22.981], [1.013, 4.964, 18.489], [3.109, 9.733, 20.263], [6.624, 4.771, 14.217], [2.058, 1.3, 22.504], [4.782, 8.29, 22.698], [3.789, 1.598, 19.678], [7.271, 6.547, 24.46], [3.546, 3.009, 17.538], [0.652, 6.546, 22.989], [5.9, 6.542, 22.986], [3.317, 4.789, 24.094], [5.496, 8.482, 16.617], [4.838, 6.543, 17.097], [4.36, 9.746, 17.554], [8.467, 6.572, 20.124], [10.277, 3.081, 18.122], [0.782, 1.142, 18.662], [7.402, 6.187, 12.668], [8.386, 3.562, 14.255], [2.86, 6.988, 19.175], [4.502, 10.198, 13.88], [10.011, 6.826, 16.656], [3.385, 0.906, 12.604], [8.785, 7.34, 15.427], [9.848, 10.005, 17.973], [8.561, 1.408, 17.904], [4.067, 8.213, 15.028], [1.714, 8.513, 16.365], [6.228, 2.782, 17.088], [0.527, 8.288, 18.753], [2.786, 2.406, 16.034], [9.858, 8.604, 14.158], [2.439, 6.217, 15.817], [6.166, 9.869, 15.345], [8.751, 9.322, 16.163], [1.03, 2.618, 16.199], [4.695, 5.287, 15.125], [8.707, 3.152, 19.972]]}, "structure_after_r2SCAN": {"cell_angstrom": [10.5, 10.5, 30.0], "elements": "Si O O Si O O O O O O O O O O Si O O O O Si O Si O Si O O O Si O O Si O Si Si O O O O O Si O O Si Si Si Si Si O O O O O O Si Si O O O Si Si Si Si O O O O O O Si Si O O O O Hf O O Hf Hf O O Hf O O O O O Hf Hf O O Hf Hf O O Hf O O O O O Hf O O O Hf Hf Hf O O Hf O O O Hf O O O O O O O O Hf O Hf Hf Hf Hf O O O O O O O O Hf Hf Hf Hf O O O Y O Y Y O Y O O Mo Y O O O O O Mo O O O O O Y O", "tags": "10011111001101001000000010101101100110010001010000011001001111001111100122122122222111111222112121112121222112121222112211221121211122121222111111111111111111111111111", "positions_angstrom": [[5.574, 5.161, 10.059], [6.033, 1.217, 6.521], [3.886, 8.082, 8.837], [3.268, 4.884, 11.938], [0.927, 1.636, 12.103], [10.33, 7.09, 11.901], [10.022, 0.467, 10.194], [6.3, 6.328, 10.881], [4.447, 2.524, 8.247], [1.002, 2.716, 5.484], [2.821, 3.388, 12.339], [7.226, 1.524, 10.856], [8.086, 0.843, 8.206], [1.445, 7.663, 9.94], [3.244, 1.565, 8.777], [6.092, 9.52, 8.053], [1.903, 5.686, 11.65], [9.304, 9.105, 8.255], [6.905, 5.936, 6.249], [1.547, 9.244, 6.088], [5.449, 5.414, 8.5], [9.769, 4.477, 8.716], [0.288, 3.91, 7.616], [2.596, 6.413, 6.211], [7.632, 7.786, 13.79], [10.462, 9.365, 5.808], [7.886, 9.608, 10.366], [6.982, 0.121, 7.223], [4.119, 5.574, 13.104], [6.423, 3.798, 10.23], [2.14, 1.703, 6.099], [8.351, 3.741, 12.005], [7.82, 1.922, 16.635], [4.805, 9.402, 9.024], [7.857, 9.764, 6.155], [8.922, 3.3, 9.477], [9.126, 5.632, 14.253], [8.753, 5.523, 8.026], [1.642, 5.239, 5.613], [2.528, 1.89, 11.838], [5.622, 3.816, 6.348], [9.032, 7.354, 6.192], [8.516, 5.862, 6.462], [6.742, -0.019, 11.111], [4.952, 2.414, 6.697], [10.415, 0.411, 11.798], [9.152, 8.893, 6.62], [4.192, 6.049, 6.191], [2.104, 0.169, 5.547], [2.278, 7.878, 5.506], [9.487, 4.816, 5.601], [2.75, 1.891, 10.238], [0.746, 9.538, 12.075], [5.515, 5.344, 6.864], [2.284, 7.912, 8.588], [5.338, 9.831, 10.525], [2.138, 6.531, 7.766], [2.01, 1.713, 7.735], [8.871, 10.304, 9.258], [0.492, 8.203, 12.924], [0.811, 6.407, 10.76], [7.779, 3.062, 10.632], [3.814, 0.082, 8.615], [1.738, 9.137, 7.691], [0.016, 5.351, 9.866], [9.182, 0.437, 12.848], [4.069, 4.865, 10.546], [1.935, 7.792, 13.571], [2.589, 7.447, 15.021], [0.465, 4.179, 6.026], [3.65, 2.209, 5.749], [8.832, 3.219, 16.469], [7.393, 9.59, 24.242], [2.145, 2.578, 24.259], [7.522, 7.81, 20.164], [2.145, 9.583, 24.247], [4.588, 6.076, 24.308], [1.455, 6.45, 17.329], [6.017, 2.579, 22.768], [9.832, 2.582, 24.305], [7.392, 2.586, 24.235], [0.772, 9.584, 22.776], [9.834, 6.086, 24.299], [6.378, 4.419, 18.659], [6.55, 10.235, 12.705], [0.81, 9.615, 20.713], [6.3, 0.766, 18.811], [5.244, 2.59, 18.699], [7.658, 4.39, 20.192], [2.145, 6.086, 24.258], [4.588, 2.573, 24.303], [0.774, 2.585, 22.784], [4.998, 5.934, 18.857], [1.287, 2.62, 20.477], [10.158, 4.333, 22.49], [4.902, 9.826, 19.198], [2.181, 7.831, 22.296], [6.098, 7.837, 18.664], [6.262, 9.527, 20.724], [6.319, 2.593, 20.606], [7.429, 7.833, 22.291], [2.086, 4.441, 20.052], [10.156, 7.835, 22.484], [3.631, 3.073, 14.769], [2.184, 4.336, 22.303], [8.687, 7.834, 23.873], [3.437, 0.826, 23.881], [7.776, 0.905, 20.054], [7.367, 6.835, 16.2], [7.431, 4.341, 22.286], [2.032, 0.682, 20.104], [4.588, 9.576, 24.306], [8.601, 9.493, 19.612], [9.834, 9.584, 24.298], [8.684, 0.834, 23.87], [7.428, 0.834, 22.284], [3.278, 0.362, 15.352], [1.061, 6.037, 20.74], [10.156, 0.837, 22.486], [4.901, 0.827, 22.484], [3.984, 4.184, 19.51], [6.083, 6.135, 20.666], [4.906, 4.33, 22.493], [3.437, 7.826, 23.881], [7.91, 1.286, 15.12], [8.04, 9.845, 14.215], [8.684, 4.333, 23.873], [1.793, 7.876, 20.182], [6.018, 9.579, 22.773], [1.131, 4.549, 18.276], [3.216, 9.293, 20.082], [6.71, 4.536, 14.103], [2.181, 0.838, 22.296], [4.905, 7.827, 22.49], [3.908, 1.155, 19.553], [7.394, 6.085, 24.252], [3.587, 2.498, 17.414], [0.775, 6.084, 22.781], [6.023, 6.08, 22.778], [3.44, 4.327, 23.886], [5.591, 8.14, 16.409], [4.913, 6.169, 16.896], [4.446, 9.346, 17.39], [8.571, 6.137, 19.909], [10.4, 2.672, 17.972], [0.906, 0.72, 18.456], [7.502, 5.969, 12.542], [8.466, 3.342, 14.16], [2.966, 6.554, 18.99], [4.527, 9.899, 13.676], [10.099, 6.574, 16.507], [3.446, 0.803, 12.56], [8.855, 7.093, 15.296], [9.977, 9.591, 17.798], [8.655, 1.032, 17.765], [4.168, 7.897, 14.874], [1.843, 8.177, 16.259], [6.317, 2.411, 16.955], [0.634, 7.867, 18.584], [2.848, 1.976, 15.874], [9.962, 8.436, 14.142], [2.486, 5.899, 15.581], [6.182, 9.593, 15.178], [8.725, 9.053, 16.082], [1.098, 2.249, 16.012], [4.765, 4.935, 14.97], [8.805, 2.74, 19.801]]}, "run_times": ["melt and quench of 2 cells with the learned potential PET-MAD, 64 runs (167 atoms): 3,238 to 5,527 s each on 4 vCPUs (AMD EPYC, Intel Xeon).", "r²SCAN relaxation, 128 runs (167 atoms): 131 to 953 s each on 16 vCPUs (AMD EPYC, Intel Xeon).", "HSE06 single point, 4 runs (167 atoms): 482 to 805 s each on 16 vCPUs (AMD EPYC, Intel Xeon)."]}